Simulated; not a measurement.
{"formula": "La5Pd2Ge2", "space_group": "Cmce", "property": "relaxed structure and formation energy", "method": {"name": "r²SCAN", "program": "dft", "known_error": "On alloys and other crystals with few anions or none in our tests, it missed measured formation enthalpies by 0.05 eV per atom and volumes by 1.5% on average. Its competing phases and elements may have used any of our builds. Put on one zero, their energies agreed within 0.13 meV per atom in nine of ten, but about one magnetic run in fifty ended in another state."}, "notes": ["A learned potential took the relaxation's first steps, and DFT finished it. No distortion of lower symmetry was looked for, except any that an order of spins or orbitals brings, so the crystal may be unstable against one.", "The hull is built from a list of measured and predicted phases of these elements, in the same method. Most of those were relaxed by a learned potential and then loosely by DFT, which in a few left the potential's cell as it was.", "In our tests the cohesive energies of 22 transition metals missed by 0.4 eV per atom on average, and a compound carries its elements' errors in proportion.", "The states at the Fermi level are averaged over about 0.1 eV.", "A label such as La1 counts that element's sites, in the structure's order.", "The formation energy is relative to double hcp La, fcc Pd (ferromagnetic in r²SCAN, unlike the real metal; the moments lower that metal by about 10 meV per Pd atom) and diamond Ge.", "Our list of phases has no other structure of this formula, so none was compared."], "structure": {"cell": {"a": 15.4, "b": 8.036, "c": 8.091}, "sites": [["La", "4a", 0, 0, 0], ["La", "16g", 0.1406, 0.1696, 0.333], ["Pd", "8d", 0.1997, 0, 0], ["Ge", "8f", 0, 0.1272, 0.6256]], "relaxed_in": "r²SCAN", "before_relaxation": {"source": "a calculated one from the Alexandria database", "space_group": "Cmce", "cell": {"a": 15.582, "b": 8.004, "c": 8.052}, "sites": [["La", "4a", 0, 0, 0], ["La", "16g", 0.1405, 0.1737, 0.3333], ["Pd", "8d", 0.2004, 0, 0], ["Ge", "8f", 0, 0.1227, 0.6229]]}}, "values": {"formation_energy_eV_per_atom": -0.787, "energy_above_hull_meV_per_atom": 95, "cohesive_energy_eV_per_atom": 4.74, "band_gap_eV": 0.0, "states_at_fermi_level_per_eV_per_atom": 0.87, "unenhanced_sommerfeld_coefficient_mJ_per_K2_per_mol_of_atoms": 2.05, "density_g_per_cm3": 6.98, "volume_Å3_per_atom": 27.82, "magnetic_order": "none", "dimensions_of_bonding": 3, "is_polar": false, "nearest_neighbours_Å": {"Ge–Ge": 2.88, "La–Pd": 3.07}, "neighbours": {"La1": "2 Pd at 3.07 Å, 4 Ge (2 at 3.16 and 2 at 3.20 Å) and 8 La (4 at 3.68 and 4 at 3.72 Å)", "La2": "3 Pd (1 at 3.11, 1 at 3.12 and 1 at 3.15 Å), 3 Ge (1 at 3.19, 1 at 3.23 and 1 at 3.24 Å) and 4 La at 3.63 to 3.84 Å", "Pd": "7 La at 3.07 to 3.15 Å", "Ge": "1 Ge at 2.88 Å and 8 La at 3.16 to 3.24 Å"}, "lowest_mixture_of_other_formulas": [{"formula": "La4Ge3", "space_group": "I-43d", "share_of_atoms": 0.518, "formation_energy_eV_per_atom": -0.974, "structure_is_by_analogy": true}, {"formula": "LaPd", "space_group": "Cmcm", "share_of_atoms": 0.389, "formation_energy_eV_per_atom": -0.844, "structure_is_from": "the Materials Project"}, {"formula": "La7Pd3", "space_group": "P6_3mc", "share_of_atoms": 0.093, "formation_energy_eV_per_atom": -0.534, "structure_is_from": "the Materials Project"}], "energy_above_that_mixture_meV_per_atom": 95}, "notes_on_the_results": {"notes": ["No lower state came from starting with parallel or opposed spins."]}, "run_times": {"relaxation_and_ground_state": ["The learned potential PET-MAD, first guess at the structure, which DFT may not use (18 atoms): 15 s on 4 vCPUs (AMD EPYC).", "r²SCAN single point, 2 runs (18 atoms): 29 s (72 k-points, light settings) and 77 s (3×3×3 k-mesh, spin-polarised) on 4 vCPUs (Intel Xeon).", "r²SCAN single point, 9 runs (18 atoms): from 14 s to 54 s (both of those: 72 k-points, spin-polarised, light settings) on 16 vCPUs, summing to 4.3 min.", "r²SCAN relaxation (18 atoms, 90 k-points, 6 steps): 45 s on 16 vCPUs (Intel Xeon).", "r²SCAN single point with band energies (18 atoms, 90 k-points, bands at 100 k-points): 52 s on 16 vCPUs (Intel Xeon).", "Together these used 1.7 vCPU-hours."]}}